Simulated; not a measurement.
{"formula": "RhSnBi", "space_group": "F-43m", "property": "relaxed structure and formation energy", "method": {"name": "r²SCAN", "program": "dft", "known_error": "On compounds other than oxides and halides in our tests, it missed measured formation enthalpies by 0.06 eV per atom and volumes by 1.6% on average. Its competing phases and elements may have used any of our builds. Put on one zero, their energies agreed within 0.13 meV per atom in nine of ten, but about one magnetic run in fifty ended in another state."}, "notes": ["A learned potential took the relaxation's first steps, and DFT finished it. No distortion of lower symmetry was looked for, except any that an order of spins or orbitals brings, so the crystal may be unstable against one.", "The values with spin–orbit coupling rest on a further run, with no atom moved. All the others leave it out. In our tests on four compounds of Pb, formation energies lay 0.12 eV per atom below measured enthalpies on average without the coupling, and 0.03 below with it.", "The hull is built from a list of measured and predicted phases of these elements, in the same method. Most of those were relaxed by a learned potential and then loosely by DFT, which in a few left the potential's cell as it was.", "In our tests the cohesive energies of 22 transition metals missed by 0.4 eV per atom on average, and a compound carries its elements' errors in proportion.", "Without spin–orbit coupling, which lowers free atoms of Tl, Pb, Bi and Po, the cohesive energy is too high.", "The states at the Fermi level are averaged over about 0.1 eV.", "The formation energy is relative to fcc Rh, grey Sn and rhombohedral Bi.", "Our list of phases has no other structure of this formula, so none was compared.", "r²SCAN puts grey tin, the reference for Sn, about 0.1 eV per atom too far below white tin, the metal (against the real difference in Mehl et al., arXiv:2010.07168). So a metal's formation energy can be about 0.1 eV too high for each Sn atom, as our fit to measured intermetallics also finds, with a wide scatter. That changes its energy above the hull only where elemental Sn is a competing phase."], "values": {"formation_energy_eV_per_atom": -0.204, "energy_above_hull_meV_per_atom": 122, "cohesive_energy_eV_per_atom": 3.87, "band_gap_eV": 0.0, "states_at_fermi_level_per_eV_per_atom": 0.58, "unenhanced_sommerfeld_coefficient_mJ_per_K2_per_mol_of_atoms": 1.36, "density_g_per_cm3": 10.27, "volume_Å3_per_atom": 23.21, "magnetic_order": "none", "formation_energy_with_spin_orbit_eV_per_atom": -0.166, "band_gap_with_spin_orbit_eV": 0.0, "states_at_fermi_level_with_spin_orbit_per_eV_per_atom": 0.46, "dimensions_of_bonding": 3, "is_polar": false, "nearest_neighbours_Å": {"Rh–Bi": 2.83, "Rh–Sn": 2.83}, "neighbours": {"Rh": "4 Sn at 2.83 Å and 4 Bi at 2.83 Å", "Sn": "4 Rh at 2.83 Å and 6 Bi at 3.27 Å", "Bi": "4 Rh at 2.83 Å and 6 Sn at 3.27 Å"}, "lowest_mixture_of_other_formulas": [{"formula": "Rh5Sn7", "space_group": "I4mm", "share_of_atoms": 0.571, "formation_energy_eV_per_atom": -0.453, "structure_is_by_analogy": true}, {"formula": "RhBi3", "space_group": "Im-3", "share_of_atoms": 0.381, "formation_energy_eV_per_atom": -0.176, "structure_is_by_analogy": true}, {"formula": "Bi", "share_of_atoms": 0.048}], "energy_above_that_mixture_meV_per_atom": 122}, "structure": {"cell": {"a": 6.53}, "sites": [["Rh", "4a", 0, 0, 0], ["Sn", "4c", 0.25, 0.25, 0.25], ["Bi", "4d", 0.75, 0.75, 0.75]], "relaxed_in": "r²SCAN", "before_relaxation": {"source": "a calculated one from the Alexandria database", "space_group": "F-43m", "cell": {"a": 6.588}, "sites": [["Rh", "4a", 0, 0, 0], ["Sn", "4c", 0.25, 0.25, 0.25], ["Bi", "4d", 0.75, 0.75, 0.75]]}}, "notes_on_the_results": {"notes": ["No lower state came from starting with parallel or opposed spins."]}, "run_times": {"relaxation_and_ground_state": ["The learned potential PET-MAD, first guess at the structure, which DFT may not use (3 atoms): 12 s on 4 vCPUs (Intel Xeon).", "r²SCAN single point, 7 runs: from 5 s (3 atoms, 5×5×5 k-mesh, spin-polarised) to 17 s (6 atoms, 256 k-points, spin-polarised, light settings) on 4 vCPUs (Intel Xeon), summing to 79 s.", "r²SCAN relaxation, 2 runs (3 atoms): 6 s (8×8×8 k-mesh, 4 steps) and 22 s (15×15×15 k-mesh, 3 steps) on 4 vCPUs (Intel Xeon).", "r²SCAN single point with band energies (3 atoms, 9×9×9 k-mesh, bands at 108 k-points): 15 s on 4 vCPUs (Intel Xeon).", "r²SCAN single point with density of states (3 atoms, 2,000 k-points): 18 s on 4 vCPUs (Intel Xeon).", "r²SCAN+SOC single point with density of states (3 atoms, 2,000 k-points): 7 s on 16 vCPUs (AMD EPYC).", "Together these used 12 vCPU-minutes."]}}